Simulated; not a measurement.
{"material": "amorphous GeZnO₃ on 4H-SiC", "family": "amorphous insulators on GaN and silicon carbide", "design": {"channel": "4H-SiC", "host": "Ge", "guest": "Zn", "share": 0.5, "nitrogen": 0}, "what": "one periodic stack of amorphous GeZnO₃ and 4H-SiC(0001), with two interfaces", "formula": "Zn23C120Ge23H24O81Si120", "method": "Quenched from the melt with the learned potential PET-MAD, and partly relaxed in r²SCAN with the channel's inner planes held. The barriers use this stack's line-up, HSE06 edges for the channel, and dielectric-dependent PBE0 edges for the vibrating glass. The channel is two mirrored halves, whose backs are capped with hydrogen and face each other across a gap.", "check_against_measurements": {"summary": "Barriers for holes were compared with 18 photoemission values from three groups, mostly of simple oxides on GaN. A change of insulator within one group's values was 0.63 eV off, against 1.03 eV for predicting no change, but among the metal oxides alone it was hardly better than predicting no change. Barriers for electrons failed the same check (1.6 eV off, no better than no change), and oxynitrides, the interface's own dipole and the other properties are unchecked.", "properties": {"barrier for holes": {"bar": "missed, with an error in a change of 0.63 eV, where 0.5 was allowed and predicting no change gives 1.03", "least_change_taken_as_resolved": "0.65 eV"}}, "failed": {"barrier for electrons": "an error in a change of 1.63 eV, against a bar of 0.50 and 1.60 for predicting no change"}}, "known_limit": "Against 12 measured cases on GaN and SiC, ten of this method's conduction edges were within about 0.8 eV, as often high as low. MgO's was about 3 eV too low, and that of an oxide of Al and Ti 1.5 eV too high. So a change in the barrier for electrons between insulators was no better than predicting none.", "caveats": ["By our own rule, a cell is partly crystallised if its cations' strongest Bragg peak is over half a perfect crystal's. Glassy ones have 0.15 to 0.4 of it, and some lie between.", "The hybrid's gaps of these glasses can miss those of real films by about 2 eV either way. Silica's is 9.9 eV against a measured 8.9 (Afanas'ev and Stesmans, 2000), and MgO's barriers on GaN are 2.3 eV for holes and 0.1 for electrons, against a measured 1.2 and 2.8 (Supardan and colleagues, 2019)."], "quench_ps": 14.4, "partly_crystallised": false, "strongest_bragg_peak_of_the_cations": 0.279, "barriers_ev": {"electrons": 0.032, "holes": 1.647}, "r2scan_gap_at_one_k_point_ev": 0.055, "largest_force_left_ev_angstrom": 0.033, "structure_from_learned_potential": {"lattice_angstrom": [[9.228, 5.328, 0.0], [-9.228, 5.328, 0.0], [0.0, 0.0, 45.265]], "sites_fractional": [["Si", 0.9975, 0.4997, 0.6033], ["Si", 0.1658, 0.8336, 0.6058], ["Si", 0.0001, 0.0029, 0.6077], ["Si", 0.1694, 0.3414, 0.6061], ["Si", 0.3349, 0.6679, 0.6049], ["Si", 0.3308, 0.1662, 0.6064], ["Si", 0.503, 0.5068, 0.6059], ["Si", 0.6649, 0.8322, 0.6063], ["Si", 0.5017, 0.0026, 0.605], ["Si", 0.6651, 0.3348, 0.6041], ["Si", 0.8385, 0.6689, 0.6063], ["Si", 0.8355, 0.1745, 0.6054], ["C", 0.1668, 0.6673, 0.5916], ["C", 0.3329, 0.0007, 0.592], ["C", 0.1656, 0.1703, 0.5929], ["C", 0.3355, 0.5029, 0.591], ["C", 0.5005, 0.8346, 0.5916], ["C", 0.4981, 0.3353, 0.5922], ["C", 0.671, 0.6697, 0.5919], ["C", 0.8324, 0.0027, 0.5935], ["C", 0.6675, 0.1693, 0.5909], ["C", 0.8322, 0.5011, 0.5906], ["C", 0.0013, 0.8375, 0.5918], ["C", 0.0023, 0.3361, 0.5906], ["Si", 0.1668, 0.6669, 0.5498], ["Si", 0.3329, 0.0, 0.5501], ["Si", 0.1662, 0.1672, 0.5506], ["Si", 0.3336, 0.5001, 0.5498], ["Si", 0.5001, 0.8333, 0.5499], ["Si", 0.4993, 0.3337, 0.5502], ["Si", 0.6677, 0.6672, 0.5502], ["Si", 0.8332, 0.0002, 0.5507], ["Si", 0.6669, 0.167, 0.5496], ["Si", 0.8329, 0.5003, 0.5494], ["Si", 0.0001, 0.8345, 0.5503], ["Si", 0.0005, 0.3335, 0.5495], ["C", 0.1667, 0.5, 0.536], ["C", 0.3333, 0.8333, 0.536], ["C", 0.1667, 1.0, 0.536], ["C", 0.3333, 0.3333, 0.536], ["C", 0.5, 0.6667, 0.536], ["C", 0.5, 0.1667, 0.536], ["C", 0.6667, 0.5, 0.536], ["C", 0.8333, 0.8333, 0.536], ["C", 0.6667, 1.0, 0.536], ["C", 0.8333, 0.3333, 0.536], ["C", 0.0, 0.6667, 0.536], ["C", 0.0, 0.1667, 0.536], ["Si", 0.1667, 0.5, 0.4942], ["Si", 0.3333, 0.8333, 0.4942], ["Si", 0.1667, 1.0, 0.4942], ["Si", 0.3333, 0.3333, 0.4942], ["Si", 0.5, 0.6667, 0.4942], ["Si", 0.5, 0.1667, 0.4942], ["Si", 0.6667, 0.5, 0.4942], ["Si", 0.8333, 0.8333, 0.4942], ["Si", 0.6667, 1.0, 0.4942], ["Si", 0.8333, 0.3333, 0.4942], ["Si", 0.0, 0.6667, 0.4942], ["Si", 0.0, 0.1667, 0.4942], ["C", 0.1667, 0.6667, 0.4802], ["C", 0.3333, 0.0, 0.4802], ["C", 0.1667, 0.1667, 0.4802], ["C", 0.3333, 0.5, 0.4802], ["C", 0.5, 0.8333, 0.4802], ["C", 0.5, 0.3333, 0.4802], ["C", 0.6667, 0.6667, 0.4802], ["C", 0.8333, 0.0, 0.4802], ["C", 0.6667, 0.1667, 0.4802], ["C", 0.8333, 0.5, 0.4802], ["C", 0.0, 0.8333, 0.4802], ["C", 0.0, 0.3333, 0.4802], ["Si", 0.1667, 0.6667, 0.4385], ["Si", 0.3333, 0.0, 0.4385], ["Si", 0.1667, 0.1667, 0.4385], ["Si", 0.3333, 0.5, 0.4385], ["Si", 0.5, 0.8333, 0.4385], ["Si", 0.5, 0.3333, 0.4385], ["Si", 0.6667, 0.6667, 0.4385], ["Si", 0.8333, 0.0, 0.4385], ["Si", 0.6667, 0.1667, 0.4385], ["Si", 0.8333, 0.5, 0.4385], ["Si", 0.0, 0.8333, 0.4385], ["Si", 0.0, 0.3333, 0.4385], ["C", 1.0, 0.5, 0.4248], ["C", 0.1667, 0.8333, 0.4248], ["C", 0.0, 0.0, 0.4248], ["C", 0.1667, 0.3333, 0.4248], ["C", 0.3333, 0.6667, 0.4248], ["C", 0.3333, 0.1667, 0.4248], ["C", 0.5, 0.5, 0.4248], ["C", 0.6667, 0.8333, 0.4248], ["C", 0.5, 1.0, 0.4248], ["C", 0.6667, 0.3333, 0.4248], ["C", 0.8333, 0.6667, 0.4248], ["C", 0.8333, 0.1667, 0.4248], ["Si", 1.0, 0.5, 0.3829], ["Si", 0.1667, 0.8333, 0.3829], ["Si", 0.0, 0.0, 0.3829], ["Si", 0.1667, 0.3333, 0.3829], ["Si", 0.3333, 0.6667, 0.3829], ["Si", 0.3333, 0.1667, 0.3829], ["Si", 0.5, 0.5, 0.3829], ["Si", 0.6667, 0.8333, 0.3829], ["Si", 0.5, 1.0, 0.3829], ["Si", 0.6667, 0.3333, 0.3829], ["Si", 0.8333, 0.6667, 0.3829], ["Si", 0.8333, 0.1667, 0.3829], ["C", 0.1667, 0.6667, 0.369], ["C", 0.3333, 0.0, 0.369], ["C", 0.1667, 0.1667, 0.369], ["C", 0.3333, 0.5, 0.369], ["C", 0.5, 0.8333, 0.369], ["C", 0.5, 0.3333, 0.369], ["C", 0.6667, 0.6667, 0.369], ["C", 0.8333, 0.0, 0.369], ["C", 0.6667, 0.1667, 0.369], ["C", 0.8333, 0.5, 0.369], ["C", 0.0, 0.8333, 0.369], ["C", 0.0, 0.3333, 0.369], ["H", 0.1667, 0.6667, 0.3453], ["H", 0.3333, 0.0, 0.3453], ["H", 0.1667, 0.1667, 0.3453], ["H", 0.3333, 0.5, 0.3453], ["H", 0.5, 0.8333, 0.3453], ["H", 0.5, 0.3333, 0.3453], ["H", 0.6667, 0.6667, 0.3453], ["H", 0.8333, 0.0, 0.3453], ["H", 0.6667, 0.1667, 0.3453], ["H", 0.8333, 0.5, 0.3453], ["H", 0.0, 0.8333, 0.3453], ["H", 0.0, 0.3333, 0.3453], ["Si", 0.0, 0.4985, 0.0002], ["Si", 0.1637, 0.8295, 0.9992], ["Si", 0.9996, 0.9989, 0.9994], ["Si", 0.1648, 0.3329, 0.0013], ["Si", 0.3298, 0.6614, 0.0002], ["Si", 0.3304, 0.1662, 0.9987], ["Si", 0.495, 0.5004, 0.9986], ["Si", 0.666, 0.8342, 0.9992], ["Si", 0.4992, 0.9983, 0.9989], ["Si", 0.667, 0.3347, 0.9987], ["Si", 0.8345, 0.6672, 0.9993], ["Si", 0.8367, 0.1722, 0.9992], ["C", 0.1656, 0.6653, 0.0144], ["C", 0.3319, 0.9991, 0.013], ["C", 0.1652, 0.1657, 0.0139], ["C", 0.3313, 0.4977, 0.0151], ["C", 0.4981, 0.8316, 0.0135], ["C", 0.4979, 0.3339, 0.0131], ["C", 0.666, 0.6661, 0.0129], ["C", 0.8334, 0.0019, 0.0134], ["C", 0.6665, 0.166, 0.0135], ["C", 0.834, 0.501, 0.0137], ["C", 0.9993, 0.8331, 0.0143], ["C", 0.0004, 0.3345, 0.015], ["Si", 0.1664, 0.6665, 0.0554], ["Si", 0.3331, 0.9999, 0.0548], ["Si", 0.1666, 0.1663, 0.0553], ["Si", 0.3332, 0.4995, 0.0558], ["Si", 0.4998, 0.8333, 0.0551], ["Si", 0.4995, 0.3335, 0.0547], ["Si", 0.6666, 0.6663, 0.0548], ["Si", 0.8333, 0.0004, 0.0549], ["Si", 0.6666, 0.1664, 0.0549], ["Si", 0.8334, 0.5003, 0.0551], ["Si", 0.9999, 0.8333, 0.0553], ["Si", 0.9999, 0.3337, 0.0559], ["C", 0.1667, 0.5, 0.0694], ["C", 0.3333, 0.8333, 0.0694], ["C", 0.1667, 1.0, 0.0694], ["C", 0.3333, 0.3333, 0.0694], ["C", 0.5, 0.6667, 0.0694], ["C", 0.5, 0.1667, 0.0694], ["C", 0.6667, 0.5, 0.0694], ["C", 0.8333, 0.8333, 0.0694], ["C", 0.6667, 1.0, 0.0694], ["C", 0.8333, 0.3333, 0.0694], ["C", 0.0, 0.6667, 0.0694], ["C", 0.0, 0.1667, 0.0694], ["Si", 0.1667, 0.5, 0.1112], ["Si", 0.3333, 0.8333, 0.1112], ["Si", 0.1667, 1.0, 0.1112], ["Si", 0.3333, 0.3333, 0.1112], ["Si", 0.5, 0.6667, 0.1112], ["Si", 0.5, 0.1667, 0.1112], ["Si", 0.6667, 0.5, 0.1112], ["Si", 0.8333, 0.8333, 0.1112], ["Si", 0.6667, 1.0, 0.1112], ["Si", 0.8333, 0.3333, 0.1112], ["Si", 0.0, 0.6667, 0.1112], ["Si", 0.0, 0.1667, 0.1112], ["C", 0.1667, 0.6667, 0.1252], ["C", 0.3333, 0.0, 0.1252], ["C", 0.1667, 0.1667, 0.1252], ["C", 0.3333, 0.5, 0.1252], ["C", 0.5, 0.8333, 0.1252], ["C", 0.5, 0.3333, 0.1252], ["C", 0.6667, 0.6667, 0.1252], ["C", 0.8333, 0.0, 0.1252], ["C", 0.6667, 0.1667, 0.1252], ["C", 0.8333, 0.5, 0.1252], ["C", 0.0, 0.8333, 0.1252], ["C", 0.0, 0.3333, 0.1252], ["Si", 0.1667, 0.6667, 0.1669], ["Si", 0.3333, 0.0, 0.1669], ["Si", 0.1667, 0.1667, 0.1669], ["Si", 0.3333, 0.5, 0.1669], ["Si", 0.5, 0.8333, 0.1669], ["Si", 0.5, 0.3333, 0.1669], ["Si", 0.6667, 0.6667, 0.1669], ["Si", 0.8333, 0.0, 0.1669], ["Si", 0.6667, 0.1667, 0.1669], ["Si", 0.8333, 0.5, 0.1669], ["Si", 0.0, 0.8333, 0.1669], ["Si", 0.0, 0.3333, 0.1669], ["C", 1.0, 0.5, 0.1807], ["C", 0.1667, 0.8333, 0.1807], ["C", 0.0, 0.0, 0.1807], ["C", 0.1667, 0.3333, 0.1807], ["C", 0.3333, 0.6667, 0.1807], ["C", 0.3333, 0.1667, 0.1807], ["C", 0.5, 0.5, 0.1807], ["C", 0.6667, 0.8333, 0.1807], ["C", 0.5, 1.0, 0.1807], ["C", 0.6667, 0.3333, 0.1807], ["C", 0.8333, 0.6667, 0.1807], ["C", 0.8333, 0.1667, 0.1807], ["Si", 1.0, 0.5, 0.2225], ["Si", 0.1667, 0.8333, 0.2225], ["Si", 0.0, 0.0, 0.2225], ["Si", 0.1667, 0.3333, 0.2225], ["Si", 0.3333, 0.6667, 0.2225], ["Si", 0.3333, 0.1667, 0.2225], ["Si", 0.5, 0.5, 0.2225], ["Si", 0.6667, 0.8333, 0.2225], ["Si", 0.5, 1.0, 0.2225], ["Si", 0.6667, 0.3333, 0.2225], ["Si", 0.8333, 0.6667, 0.2225], ["Si", 0.8333, 0.1667, 0.2225], ["C", 0.1667, 0.6667, 0.2364], ["C", 0.3333, 0.0, 0.2364], ["C", 0.1667, 0.1667, 0.2364], ["C", 0.3333, 0.5, 0.2364], ["C", 0.5, 0.8333, 0.2364], ["C", 0.5, 0.3333, 0.2364], ["C", 0.6667, 0.6667, 0.2364], ["C", 0.8333, 0.0, 0.2364], ["C", 0.6667, 0.1667, 0.2364], ["C", 0.8333, 0.5, 0.2364], ["C", 0.0, 0.8333, 0.2364], ["C", 0.0, 0.3333, 0.2364], ["H", 0.1667, 0.6667, 0.2601], ["H", 0.3333, 0.0, 0.2601], ["H", 0.1667, 0.1667, 0.2601], ["H", 0.3333, 0.5, 0.2601], ["H", 0.5, 0.8333, 0.2601], ["H", 0.5, 0.3333, 0.2601], ["H", 0.6667, 0.6667, 0.2601], ["H", 0.8333, 0.0, 0.2601], ["H", 0.6667, 0.1667, 0.2601], ["H", 0.8333, 0.5, 0.2601], ["H", 0.0, 0.8333, 0.2601], ["H", 0.0, 0.3333, 0.2601], ["O", 0.9851, 0.4931, 0.6398], ["O", 0.0102, 0.8014, 0.6889], ["O", 0.9189, 0.8473, 0.805], ["O", 0.4502, 0.3381, 0.7024], ["O", 0.7157, 0.0685, 0.9123], ["Ge", 0.2051, 0.52, 0.6674], ["O", 0.1542, 0.1121, 0.699], ["O", 0.8466, 0.2043, 0.6413], ["O", 0.1498, 0.6373, 0.683], ["O", 0.1674, 0.4721, 0.9215], ["O", 0.4323, 0.3488, 0.8597], ["Ge", 0.1283, 0.9983, 0.8633], ["O", 0.3277, 0.163, 0.6423], ["O", 0.4569, 0.6891, 0.917], ["Ge", 0.8609, 0.0565, 0.8941], ["O", 0.1994, 0.6607, 0.8848], ["Zn", 0.0266, 0.1648, 0.6736], ["Ge", 0.1646, 0.3539, 0.7804], ["Zn", 0.8112, 0.5074, 0.7271], ["O", 0.0023, 0.0543, 0.8611], ["Ge", 0.1701, 0.0943, 0.7371], ["O", 0.6011, 0.6614, 0.8121], ["O", 0.2714, 0.0525, 0.8374], ["O", 0.9243, 0.2202, 0.7407], ["O", 0.9862, 0.5176, 0.742], ["O", 0.6663, 0.3349, 0.9638], ["O", 0.918, 0.3749, 0.9064], ["O", 0.1585, 0.8231, 0.6417], ["Ge", 0.5127, 0.5129, 0.7902], ["Zn", 0.0183, 0.2169, 0.8403], ["O", 0.6214, 0.0488, 0.7371], ["O", 0.1161, 0.4909, 0.7965], ["Zn", 0.364, 0.4395, 0.7242], ["Ge", 0.392, 0.7397, 0.8859], ["O", 0.3372, 0.1031, 0.7456], ["Zn", 0.2088, 0.6628, 0.7661], ["Zn", 0.7138, 0.1334, 0.8282], ["O", 0.1542, 0.3812, 0.8628], ["O", 0.6404, 0.3194, 0.7384], ["Ge", 0.5678, 0.9534, 0.7715], ["O", 0.0239, 0.9611, 0.756], ["O", 0.5068, 0.5181, 0.6419], ["O", 0.8476, 0.0157, 0.6934], ["Zn", 0.8468, 0.704, 0.8363], ["Zn", 0.4164, 0.0096, 0.8561], ["O", 0.848, 0.6766, 0.963], ["O", 0.8345, 0.6704, 0.7502], ["O", 0.4514, 0.9215, 0.8893], ["O", 0.149, 0.8073, 0.9639], ["Zn", 0.5039, 0.1723, 0.9466], ["Zn", 0.1841, 0.9885, 0.6699], ["Ge", 0.3474, 0.5251, 0.9395], ["Ge", 0.9551, 0.4735, 0.8122], ["Ge", 0.5447, 0.019, 0.6779], ["O", 0.8556, 0.4839, 0.6852], ["Zn", 0.6341, 0.2697, 0.7787], ["O", 0.859, 0.1979, 0.9638], ["O", 0.2325, 0.0954, 0.8966], ["O", 0.6633, 0.3323, 0.6408], ["Ge", 0.9773, 0.7787, 0.775], ["O", 0.5578, 0.3771, 0.8029], ["O", 0.1702, 0.3613, 0.6426], ["Ge", 0.0791, 0.4673, 0.8838], ["O", 0.6707, 0.8391, 0.9636], ["O", 0.5185, 0.8528, 0.6896], ["O", 0.8347, 0.1544, 0.8623], ["Ge", 0.5291, 0.7051, 0.6713], ["O", 0.0023, 0.996, 0.9637], ["O", 0.3412, 0.6611, 0.6412], ["O", 0.4206, 0.0656, 0.6929], ["O", 0.0016, 0.0062, 0.644], ["Ge", 0.4763, 0.2063, 0.7201], ["Ge", 0.394, 0.2716, 0.8962], ["Ge", 0.0068, 0.6623, 0.6667], ["O", 0.033, 0.8092, 0.8626], ["O", 0.999, 0.4914, 0.9638], ["Zn", 0.8315, 0.8368, 0.942], ["O", 0.0254, 0.1996, 0.7985], ["Zn", 0.1461, 0.7283, 0.8482], ["O", 0.663, 0.6977, 0.6935], ["O", 0.2215, 0.2669, 0.7525], ["O", 0.5215, 0.5401, 0.7525], ["Zn", 0.3011, 0.9558, 0.7997], ["O", 0.4774, 0.5096, 0.9632], ["O", 0.3225, 0.1624, 0.9627], ["O", 0.5092, 0.0075, 0.6404], ["O", 0.2053, 0.4792, 0.7464], ["O", 0.706, 0.1854, 0.6878], ["O", 0.4257, 0.7737, 0.7739], ["Zn", 0.3476, 0.4712, 0.848], ["O", 0.9956, 0.5062, 0.8504], ["Zn", 0.8533, 0.8353, 0.6749], ["O", 0.6802, 0.9704, 0.8038], ["Zn", 0.1555, 0.1497, 0.9387], ["O", 0.3263, 0.4295, 0.8029], ["Ge", 0.0072, 0.6661, 0.9401], ["O", 0.8012, 0.3102, 0.8036], ["O", 0.534, 0.2419, 0.9064], ["Ge", 0.5948, 0.3705, 0.8419], ["Zn", 0.5776, 0.9087, 0.9355], ["O", 0.011, 0.1862, 0.917], ["O", 0.3641, 0.5539, 0.6885], ["O", 0.3336, 0.8332, 0.8292], ["O", 0.1594, 0.8145, 0.7724], ["Ge", 0.0318, 0.3987, 0.727], ["Ge", 0.7855, 0.053, 0.7256], ["O", 0.7437, 0.9121, 0.7523], ["Zn", 0.4873, 0.768, 0.8177], ["O", 0.5981, 0.2082, 0.8504], ["Ge", 0.8064, 0.3298, 0.6617], ["O", 0.32, 0.6432, 0.965], ["O", 0.7357, 0.5241, 0.8554], ["Zn", 0.8803, 0.9908, 0.7877], ["O", 0.9361, 0.6219, 0.8035], ["O", 0.3388, 0.3723, 0.9164], ["O", 0.6562, 0.819, 0.6424], ["O", 0.1592, 0.333, 0.9649], ["O", 0.4442, 0.6726, 0.8562], ["O", 0.0632, 0.362, 0.6904], ["Ge", 0.0006, 0.3284, 0.9398], ["O", 0.8577, 0.6676, 0.642], ["Zn", 0.6906, 0.7196, 0.7363], ["Zn", 0.7099, 0.2272, 0.8928], ["Zn", 0.4643, 0.3429, 0.6613], ["O", 0.8205, 0.8813, 0.9026], ["O", 0.4988, 0.9984, 0.9629], ["O", 0.5066, 0.0676, 0.7885]]}, "structure_after_r2scan": {"lattice_angstrom": [[9.228, 5.328, 0.0], [-9.228, 5.328, 0.0], [0.0, 0.0, 45.265]], "sites_fractional": [["Si", 0.9976, 0.4987, 0.6033], ["Si", 0.1667, 0.8324, 0.6058], ["Si", 0.0009, 0.0019, 0.6077], ["Si", 0.1698, 0.34, 0.6059], ["Si", 0.3352, 0.6666, 0.605], ["Si", 0.3315, 0.1651, 0.6066], ["Si", 0.5035, 0.506, 0.6059], ["Si", 0.6658, 0.8313, 0.6063], ["Si", 0.5022, 0.0011, 0.605], ["Si", 0.6654, 0.3339, 0.6041], ["Si", 0.839, 0.668, 0.6064], ["Si", 0.8357, 0.1732, 0.6054], ["C", 0.1669, 0.6659, 0.5917], ["C", 0.3334, 0.9996, 0.592], ["C", 0.166, 0.169, 0.5929], ["C", 0.3358, 0.5017, 0.591], ["C", 0.5006, 0.8333, 0.5916], ["C", 0.4982, 0.3343, 0.5923], ["C", 0.6711, 0.6685, 0.5918], ["C", 0.8328, 0.0017, 0.5935], ["C", 0.6673, 0.1679, 0.5909], ["C", 0.832, 0.4999, 0.5906], ["C", 0.0017, 0.8363, 0.5919], ["C", 0.0023, 0.3349, 0.5907], ["Si", 0.167, 0.6667, 0.5499], ["Si", 0.3331, 0.0, 0.5502], ["Si", 0.1665, 0.1672, 0.5507], ["Si", 0.3339, 0.5002, 0.5498], ["Si", 0.5003, 0.8332, 0.55], ["Si", 0.4995, 0.3337, 0.5502], ["Si", 0.668, 0.6672, 0.5502], ["Si", 0.8334, 0.0003, 0.5508], ["Si", 0.6671, 0.1669, 0.5497], ["Si", 0.833, 0.5004, 0.5495], ["Si", 0.0004, 0.8344, 0.5504], ["Si", 0.0008, 0.3336, 0.5495], ["C", 0.1667, 0.5, 0.536], ["C", 0.3333, 0.8333, 0.536], ["C", 0.1667, 1.0, 0.536], ["C", 0.3333, 0.3333, 0.536], ["C", 0.5, 0.6667, 0.536], ["C", 0.5, 0.1667, 0.536], ["C", 0.6667, 0.5, 0.536], ["C", 0.8333, 0.8333, 0.536], ["C", 0.6667, 1.0, 0.536], ["C", 0.8333, 0.3333, 0.536], ["C", 0.0, 0.6667, 0.536], ["C", 0.0, 0.1667, 0.536], ["Si", 0.1667, 0.5, 0.4942], ["Si", 0.3333, 0.8333, 0.4942], ["Si", 0.1667, 1.0, 0.4942], ["Si", 0.3333, 0.3333, 0.4942], ["Si", 0.5, 0.6667, 0.4942], ["Si", 0.5, 0.1667, 0.4942], ["Si", 0.6667, 0.5, 0.4942], ["Si", 0.8333, 0.8333, 0.4942], ["Si", 0.6667, 1.0, 0.4942], ["Si", 0.8333, 0.3333, 0.4942], ["Si", 0.0, 0.6667, 0.4942], ["Si", 0.0, 0.1667, 0.4942], ["C", 0.1667, 0.6667, 0.4802], ["C", 0.3333, 0.0, 0.4802], ["C", 0.1667, 0.1667, 0.4802], ["C", 0.3333, 0.5, 0.4802], ["C", 0.5, 0.8333, 0.4802], ["C", 0.5, 0.3333, 0.4802], ["C", 0.6667, 0.6667, 0.4802], ["C", 0.8333, 0.0, 0.4802], ["C", 0.6667, 0.1667, 0.4802], ["C", 0.8333, 0.5, 0.4802], ["C", 0.0, 0.8333, 0.4802], ["C", 0.0, 0.3333, 0.4802], ["Si", 0.1667, 0.6667, 0.4385], ["Si", 0.3333, 0.0, 0.4385], ["Si", 0.1667, 0.1667, 0.4385], ["Si", 0.3333, 0.5, 0.4385], ["Si", 0.5, 0.8333, 0.4385], ["Si", 0.5, 0.3333, 0.4385], ["Si", 0.6667, 0.6667, 0.4385], ["Si", 0.8333, 0.0, 0.4385], ["Si", 0.6667, 0.1667, 0.4385], ["Si", 0.8333, 0.5, 0.4385], ["Si", 0.0, 0.8333, 0.4385], ["Si", 0.0, 0.3333, 0.4385], ["C", 1.0, 0.5, 0.4248], ["C", 0.1667, 0.8333, 0.4248], ["C", 0.0, 0.0, 0.4248], ["C", 0.1667, 0.3333, 0.4248], ["C", 0.3333, 0.6667, 0.4248], ["C", 0.3333, 0.1667, 0.4248], ["C", 0.5, 0.5, 0.4248], ["C", 0.6667, 0.8333, 0.4248], ["C", 0.5, 1.0, 0.4248], ["C", 0.6667, 0.3333, 0.4248], ["C", 0.8333, 0.6667, 0.4248], ["C", 0.8333, 0.1667, 0.4248], ["Si", 1.0, 0.5, 0.3829], ["Si", 0.1667, 0.8333, 0.3829], ["Si", 0.0, 0.0, 0.3829], ["Si", 0.1667, 0.3333, 0.3829], ["Si", 0.3333, 0.6667, 0.3829], ["Si", 0.3333, 0.1667, 0.3829], ["Si", 0.5, 0.5, 0.3829], ["Si", 0.6667, 0.8333, 0.3829], ["Si", 0.5, 1.0, 0.3829], ["Si", 0.6667, 0.3333, 0.3829], ["Si", 0.8333, 0.6667, 0.3829], ["Si", 0.8333, 0.1667, 0.3829], ["C", 0.1667, 0.6667, 0.369], ["C", 0.3333, 0.0, 0.369], ["C", 0.1667, 0.1667, 0.369], ["C", 0.3333, 0.5, 0.369], ["C", 0.5, 0.8333, 0.369], ["C", 0.5, 0.3333, 0.369], ["C", 0.6667, 0.6667, 0.369], ["C", 0.8333, 0.0, 0.369], ["C", 0.6667, 0.1667, 0.369], ["C", 0.8333, 0.5, 0.369], ["C", 0.0, 0.8333, 0.369], ["C", 0.0, 0.3333, 0.369], ["H", 0.1667, 0.6667, 0.3453], ["H", 0.3333, 0.0, 0.3453], ["H", 0.1667, 0.1667, 0.3453], ["H", 0.3333, 0.5, 0.3453], ["H", 0.5, 0.8333, 0.3453], ["H", 0.5, 0.3333, 0.3453], ["H", 0.6667, 0.6667, 0.3453], ["H", 0.8333, 0.0, 0.3453], ["H", 0.6667, 0.1667, 0.3453], ["H", 0.8333, 0.5, 0.3453], ["H", 0.0, 0.8333, 0.3453], ["H", 0.0, 0.3333, 0.3453], ["Si", 0.0006, 0.4981, 0.9998], ["Si", 0.1646, 0.8293, 0.999], ["Si", 0.0007, 0.9988, 0.999], ["Si", 0.1653, 0.3322, 0.0012], ["Si", 0.331, 0.6614, 0.9997], ["Si", 0.3309, 0.1651, 0.9987], ["Si", 0.4962, 0.5003, 0.9985], ["Si", 0.6662, 0.8345, 0.9987], ["Si", 0.4997, 0.9976, 0.9986], ["Si", 0.6683, 0.3355, 0.9987], ["Si", 0.8351, 0.6671, 0.999], ["Si", 0.8378, 0.1725, 0.999], ["C", 0.1655, 0.6638, 0.0142], ["C", 0.3315, 0.9972, 0.013], ["C", 0.1648, 0.1644, 0.0139], ["C", 0.331, 0.4963, 0.0151], ["C", 0.4974, 0.83, 0.0133], ["C", 0.497, 0.3322, 0.0132], ["C", 0.6656, 0.6651, 0.0127], ["C", 0.8323, 0.0004, 0.0132], ["C", 0.6658, 0.164, 0.0134], ["C", 0.8336, 0.4998, 0.0135], ["C", 0.9987, 0.8318, 0.0142], ["C", 0.0001, 0.3335, 0.0149], ["Si", 0.1669, 0.6666, 0.0554], ["Si", 0.3334, 0.9998, 0.0549], ["Si", 0.1669, 0.1664, 0.0554], ["Si", 0.3335, 0.4998, 0.0558], ["Si", 0.5, 0.8334, 0.055], ["Si", 0.5, 0.3337, 0.0549], ["Si", 0.6669, 0.6667, 0.0548], ["Si", 0.8337, 0.0007, 0.0549], ["Si", 0.667, 0.1667, 0.055], ["Si", 0.8338, 0.5006, 0.0551], ["Si", 0.0003, 0.8336, 0.0553], ["Si", 0.0004, 0.3339, 0.0558], ["C", 0.1667, 0.5, 0.0694], ["C", 0.3333, 0.8333, 0.0694], ["C", 0.1667, 1.0, 0.0694], ["C", 0.3333, 0.3333, 0.0694], ["C", 0.5, 0.6667, 0.0694], ["C", 0.5, 0.1667, 0.0694], ["C", 0.6667, 0.5, 0.0694], ["C", 0.8333, 0.8333, 0.0694], ["C", 0.6667, 1.0, 0.0694], ["C", 0.8333, 0.3333, 0.0694], ["C", 0.0, 0.6667, 0.0694], ["C", 0.0, 0.1667, 0.0694], ["Si", 0.1667, 0.5, 0.1112], ["Si", 0.3333, 0.8333, 0.1112], ["Si", 0.1667, 1.0, 0.1112], ["Si", 0.3333, 0.3333, 0.1112], ["Si", 0.5, 0.6667, 0.1112], ["Si", 0.5, 0.1667, 0.1112], ["Si", 0.6667, 0.5, 0.1112], ["Si", 0.8333, 0.8333, 0.1112], ["Si", 0.6667, 1.0, 0.1112], ["Si", 0.8333, 0.3333, 0.1112], ["Si", 0.0, 0.6667, 0.1112], ["Si", 0.0, 0.1667, 0.1112], ["C", 0.1667, 0.6667, 0.1252], ["C", 0.3333, 0.0, 0.1252], ["C", 0.1667, 0.1667, 0.1252], ["C", 0.3333, 0.5, 0.1252], ["C", 0.5, 0.8333, 0.1252], ["C", 0.5, 0.3333, 0.1252], ["C", 0.6667, 0.6667, 0.1252], ["C", 0.8333, 0.0, 0.1252], ["C", 0.6667, 0.1667, 0.1252], ["C", 0.8333, 0.5, 0.1252], ["C", 0.0, 0.8333, 0.1252], ["C", 0.0, 0.3333, 0.1252], ["Si", 0.1667, 0.6667, 0.1669], ["Si", 0.3333, 0.0, 0.1669], ["Si", 0.1667, 0.1667, 0.1669], ["Si", 0.3333, 0.5, 0.1669], ["Si", 0.5, 0.8333, 0.1669], ["Si", 0.5, 0.3333, 0.1669], ["Si", 0.6667, 0.6667, 0.1669], ["Si", 0.8333, 0.0, 0.1669], ["Si", 0.6667, 0.1667, 0.1669], ["Si", 0.8333, 0.5, 0.1669], ["Si", 0.0, 0.8333, 0.1669], ["Si", 0.0, 0.3333, 0.1669], ["C", 1.0, 0.5, 0.1807], ["C", 0.1667, 0.8333, 0.1807], ["C", 0.0, 0.0, 0.1807], ["C", 0.1667, 0.3333, 0.1807], ["C", 0.3333, 0.6667, 0.1807], ["C", 0.3333, 0.1667, 0.1807], ["C", 0.5, 0.5, 0.1807], ["C", 0.6667, 0.8333, 0.1807], ["C", 0.5, 1.0, 0.1807], ["C", 0.6667, 0.3333, 0.1807], ["C", 0.8333, 0.6667, 0.1807], ["C", 0.8333, 0.1667, 0.1807], ["Si", 1.0, 0.5, 0.2225], ["Si", 0.1667, 0.8333, 0.2225], ["Si", 0.0, 0.0, 0.2225], ["Si", 0.1667, 0.3333, 0.2225], ["Si", 0.3333, 0.6667, 0.2225], ["Si", 0.3333, 0.1667, 0.2225], ["Si", 0.5, 0.5, 0.2225], ["Si", 0.6667, 0.8333, 0.2225], ["Si", 0.5, 1.0, 0.2225], ["Si", 0.6667, 0.3333, 0.2225], ["Si", 0.8333, 0.6667, 0.2225], ["Si", 0.8333, 0.1667, 0.2225], ["C", 0.1667, 0.6667, 0.2364], ["C", 0.3333, 0.0, 0.2364], ["C", 0.1667, 0.1667, 0.2364], ["C", 0.3333, 0.5, 0.2364], ["C", 0.5, 0.8333, 0.2364], ["C", 0.5, 0.3333, 0.2364], ["C", 0.6667, 0.6667, 0.2364], ["C", 0.8333, 0.0, 0.2364], ["C", 0.6667, 0.1667, 0.2364], ["C", 0.8333, 0.5, 0.2364], ["C", 0.0, 0.8333, 0.2364], ["C", 0.0, 0.3333, 0.2364], ["H", 0.1667, 0.6667, 0.2601], ["H", 0.3333, 0.0, 0.2601], ["H", 0.1667, 0.1667, 0.2601], ["H", 0.3333, 0.5, 0.2601], ["H", 0.5, 0.8333, 0.2601], ["H", 0.5, 0.3333, 0.2601], ["H", 0.6667, 0.6667, 0.2601], ["H", 0.8333, 0.0, 0.2601], ["H", 0.6667, 0.1667, 0.2601], ["H", 0.8333, 0.5, 0.2601], ["H", 0.0, 0.8333, 0.2601], ["H", 0.0, 0.3333, 0.2601], ["O", 0.9831, 0.4909, 0.6398], ["O", 0.0142, 0.7965, 0.689], ["O", 0.9273, 0.8393, 0.8052], ["O", 0.4596, 0.3327, 0.7019], ["O", 0.7196, 0.0692, 0.912], ["Ge", 0.2093, 0.5158, 0.6676], ["O", 0.1599, 0.1056, 0.6992], ["O", 0.8454, 0.202, 0.6413], ["O", 0.1512, 0.6309, 0.683], ["O", 0.1676, 0.4656, 0.9213], ["O", 0.433, 0.3393, 0.8596], ["Ge", 0.1292, 0.9866, 0.8634], ["O", 0.3303, 0.1615, 0.6425], ["O", 0.4584, 0.6727, 0.9165], ["Ge", 0.8615, 0.0518, 0.8939], ["O", 0.2042, 0.652, 0.884], ["Zn", 0.0337, 0.1608, 0.6737], ["Ge", 0.171, 0.3458, 0.7801], ["Zn", 0.8155, 0.4995, 0.7274], ["O", 0.005, 0.0447, 0.8615], ["Ge", 0.178, 0.0874, 0.7371], ["O", 0.6116, 0.6515, 0.8122], ["O", 0.2751, 0.0415, 0.8382], ["O", 0.9325, 0.2125, 0.7412], ["O", 0.9884, 0.5065, 0.7426], ["O", 0.6643, 0.3323, 0.9638], ["O", 0.9195, 0.3703, 0.9061], ["O", 0.1604, 0.8194, 0.6418], ["Ge", 0.5207, 0.5045, 0.7899], ["Zn", 0.0239, 0.2072, 0.8401], ["O", 0.6298, 0.04, 0.7378], ["O", 0.1213, 0.4803, 0.7967], ["Zn", 0.3713, 0.4331, 0.7237], ["Ge", 0.3954, 0.7264, 0.8857], ["O", 0.3457, 0.0987, 0.7457], ["Zn", 0.2171, 0.6547, 0.7665], ["Zn", 0.7165, 0.1238, 0.828], ["O", 0.1581, 0.3721, 0.8631], ["O", 0.6454, 0.3105, 0.7385], ["Ge", 0.5724, 0.9456, 0.772], ["O", 0.035, 0.9533, 0.7565], ["O", 0.509, 0.5167, 0.6421], ["O", 0.8516, 0.013, 0.693], ["Zn", 0.8457, 0.6922, 0.8357], ["Zn", 0.42, 0.9984, 0.8577], ["O", 0.8474, 0.674, 0.9627], ["O", 0.8416, 0.6631, 0.7505], ["O", 0.4567, 0.9082, 0.8909], ["O", 0.1483, 0.8058, 0.9637], ["Zn", 0.502, 0.1684, 0.9465], ["Zn", 0.193, 0.9838, 0.6703], ["Ge", 0.3446, 0.5154, 0.9394], ["Ge", 0.9592, 0.4627, 0.8117], ["Ge", 0.5471, 0.0114, 0.6777], ["O", 0.8566, 0.4798, 0.6854], ["Zn", 0.6378, 0.2597, 0.7785], ["O", 0.8574, 0.197, 0.9636], ["O", 0.2331, 0.0836, 0.8967], ["O", 0.6633, 0.3312, 0.6408], ["Ge", 0.985, 0.7702, 0.7752], ["O", 0.5608, 0.3657, 0.8031], ["O", 0.171, 0.3584, 0.6424], ["Ge", 0.0812, 0.4592, 0.8832], ["O", 0.6679, 0.8382, 0.9631], ["O", 0.5222, 0.8459, 0.6893], ["O", 0.8396, 0.1478, 0.8617], ["Ge", 0.5339, 0.6984, 0.6708], ["O", 0.0017, 0.9943, 0.9634], ["O", 0.3421, 0.6574, 0.6413], ["O", 0.4204, 0.0534, 0.6933], ["O", 0.0031, 0.0036, 0.6439], ["Ge", 0.4828, 0.1993, 0.7196], ["Ge", 0.3916, 0.2614, 0.8958], ["Ge", 0.0092, 0.6574, 0.6667], ["O", 0.0339, 0.7976, 0.8627], ["O", 0.9986, 0.49, 0.9634], ["Zn", 0.8282, 0.8326, 0.942], ["O", 0.0346, 0.1903, 0.7986], ["Zn", 0.1481, 0.7192, 0.8474], ["O", 0.6686, 0.6931, 0.6931], ["O", 0.2286, 0.2606, 0.7522], ["O", 0.5296, 0.5321, 0.7523], ["Zn", 0.3061, 0.9471, 0.8008], ["O", 0.4758, 0.5025, 0.9632], ["O", 0.3223, 0.1577, 0.9629], ["O", 0.5086, 0.0032, 0.6404], ["O", 0.2117, 0.4731, 0.7465], ["O", 0.7028, 0.1818, 0.6876], ["O", 0.4333, 0.7645, 0.7745], ["Zn", 0.3488, 0.4622, 0.8469], ["O", 0.9986, 0.4959, 0.85], ["Zn", 0.8586, 0.8314, 0.674], ["O", 0.6861, 0.9611, 0.8038], ["Zn", 0.1578, 0.1477, 0.9381], ["O", 0.334, 0.4232, 0.8025], ["Ge", 0.0073, 0.6634, 0.9399], ["O", 0.8051, 0.2997, 0.8033], ["O", 0.5337, 0.2349, 0.9063], ["Ge", 0.5963, 0.3599, 0.8421], ["Zn", 0.5754, 0.908, 0.9341], ["O", 0.0102, 0.1802, 0.9171], ["O", 0.3683, 0.5489, 0.6885], ["O", 0.3407, 0.826, 0.8303], ["O", 0.1672, 0.805, 0.7732], ["Ge", 0.0373, 0.3911, 0.7274], ["Ge", 0.7942, 0.0449, 0.7262], ["O", 0.7558, 0.904, 0.7521], ["Zn", 0.4979, 0.7595, 0.8178], ["O", 0.6006, 0.198, 0.8509], ["Ge", 0.8061, 0.3264, 0.6617], ["O", 0.3214, 0.639, 0.9646], ["O", 0.7379, 0.5127, 0.8556], ["Zn", 0.8894, 0.9821, 0.7876], ["O", 0.941, 0.6116, 0.8034], ["O", 0.3332, 0.3554, 0.9174], ["O", 0.6587, 0.8168, 0.6423], ["O", 0.1585, 0.3306, 0.9648], ["O", 0.4514, 0.6634, 0.856], ["O", 0.0694, 0.3566, 0.6908], ["Ge", 0.0001, 0.3233, 0.9394], ["O", 0.8589, 0.6665, 0.6421], ["Zn", 0.6991, 0.7119, 0.7358], ["Zn", 0.7135, 0.2261, 0.892], ["Zn", 0.4771, 0.3412, 0.6606], ["O", 0.8153, 0.875, 0.9025], ["O", 0.4979, 0.9953, 0.9627], ["O", 0.5112, 0.0583, 0.7891]]}, "definitions": "The barrier for holes is the channel's valence edge less the insulator's, and that for electrons is the insulator's conduction edge less the channel's. By our own rule, the glass's valence edge passes over one filled level for every 20 anions, which in oxides usually puts it 0.2 to 0.7 eV under the highest, and with nitrogen can put it further. Its conduction edge passes over up to as many empty levels that are spread over fewer than ten atoms.", "run_times": ["r²SCAN and HSE06 on the channel's crystal (8 atoms): 8 s on 16 vCPUs (Intel Xeon).", "melt, quench and vibrations of the glass with PET-MAD, 6 runs (125 atoms): 2,520 to 3,848 s each on 4 vCPUs (AMD EPYC).", "r²SCAN relaxation of the glass in the DFT code, 6 runs (125 atoms): 154 to 912 s each on 16 vCPUs (AMD EPYC, Intel Xeon).", "levels of the glass in the DFT code, once with HSE06 and twice with dielectric-dependent PBE0, 6 runs (125 atoms): 476 to 1,098 s each on 16 vCPUs (AMD EPYC, Intel Xeon).", "melt and quench of the insulator on the channel with PET-MAD, 10 runs (295 atoms): 1,031 to 1,804 s each on 16 vCPUs (AMD EPYC, Intel Xeon).", "r²SCAN relaxation of the stack in the DFT code, 10 runs (391 atoms): 221 to 898 s each on 16 vCPUs (AMD EPYC, Intel Xeon)."]}